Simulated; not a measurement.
{"formula": "HfCo3Si2", "space_group": "P6/mmm", "property": "Bader charges", "method": {"name": "r²SCAN, with Bader's analysis of the density", "program": "our DFT code", "known_error": "In our tests on over 100 crystals, our DFT code's and VASP's mean charges of an element differed by 0.01 e in the median, and by about 0.3 e at most, in perchlorates, where our DFT code's match a calculation with all the electrons."}, "notes": ["A Bader charge is not an oxidation state: in a salt it's usually smaller, and in an alloy it also counts how the atoms share the space.", "Our own script averages the atoms' charges, and gives any maximum of the density on a bond between two like atoms of a non-metal or metalloid to those atoms.", "Electrons between the atoms, as in an electride, count as an atom's unless the density has a maximum there.", "The values leave out spin–orbit coupling.", "The remaining notes are on the crystal's structure and ground state.", "r²SCAN puts the magnetic metals Cr, Fe and Co too low in energy beside many of their compounds, so one that has been made can seem unstable, most of all where that element is among its competing phases."], "values": {"mean_charges_e": {"Hf": 1.82, "Co": -0.7, "Si": 0.14}, "mean_basin_volumes_Å3": {"Hf": 13.3, "Co": 12.8, "Si": 11.4}}, "structure": {"cell": {"a": 4.938, "c": 3.527}, "sites": [["Hf", "1a", 0, 0, 0], ["Co", "3g", 0.5, 0, 0.5], ["Si", "2c", "1/3", "2/3", 0]], "relaxed_in": "r²SCAN", "starting_structure": "a calculated one from the Alexandria database"}, "ground_state": {"method": "r²SCAN", "program": "our DFT code", "energy_above_hull_meV_per_atom": 42, "magnetic_order": "none"}, "run_times": {"this_property": ["Our DFT code, r²SCAN single point with Bader charges (6 atoms, 1,400 k-points): 30 s on 4 vCPUs (Intel Xeon)."]}}